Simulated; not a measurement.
{"formula": "Y3Co6Al2", "space_group": "Im-3m", "property": "electric field gradients and quadrupole couplings", "method": {"name": "r²SCAN", "program": "dft", "known_error": "In our tests on 74 crystals, none a known magnet or with a U, 83 quadrupole couplings lay typically 10% from the measured ones, but small ones can be far off, and in four salts with nearly degenerate d orbitals Fe's Mössbauer splittings were mostly 1.6 to 3 times too large."}, "notes": ["The gradients are for atoms at rest. Vzz is the tensor's principal value of largest size. A coupling is the size of eQVzz/h, for the isotope's tabulated quadrupole moment Q (Stone, IAEA, INDC(NDS)-0833, 2021).", "The gradients are those of the magnetic state, whose order, uneven filling of the orbitals or slight distortion can give a site a gradient or an asymmetry that the structure's symmetry forbids. Where it makes a site's atoms differ, the largest is given. An NQR line leaves out the hyperfine field of that order, which would split it.", "The remaining notes are on the crystal's structure and ground state.", "r²SCAN puts the magnetic metals Cr, Fe and Co too low in energy beside many of their compounds, so one that has been made can seem unstable, most of all where that element is among its competing phases.", "r²SCAN can give a metal moments that are too large, or that the real one lacks, and can choose the wrong order."], "caution": "Some of these results are doubtful; see the notes after them.", "values": {"sites": {"Y": {"Vzz_1e21_V_per_m2": 6.15, "asymmetry": 0.0}, "Co": {"Vzz_1e21_V_per_m2": -1.71, "asymmetry": 0.21, "isotope": "59Co", "quadrupole_coupling_size_MHz": 17.4, "highest_NQR_line_MHz": 3.71}, "Al": {"Vzz_1e21_V_per_m2": 1.95, "asymmetry": 0.0, "Vzz_axis": "along ⟨111⟩", "isotope": "27Al", "quadrupole_coupling_size_MHz": 6.9, "highest_NQR_line_MHz": 2.07}}}, "structure": {"cell": {"a": 8.911}, "sites": [["Y", "12e", 0.2885, 0, 0], ["Co", "24h", 0, 0.3374, 0.3374], ["Al", "8c", 0.25, 0.25, 0.25]], "relaxed_in": "r²SCAN", "starting_structure": "a guess, made by putting other elements into another crystal's structure, and relaxing or resizing it with learned potentials"}, "ground_state": {"method": "r²SCAN", "program": "dft", "energy_above_hull_meV_per_atom": 26, "magnetic_order": "ferromagnetic"}, "notes_on_the_results": {"notes": ["Among the atoms of Al, Vzz lies along 4 different directions.", "By Löwdin's projections, Al's p orbital along the axis of Vzz holds 0.89 electrons, and the two across it 0.88 each on average. These counts move charge from anions to cations, so they compare only between sites with like neighbours, and to about 0.03 electron. In our tests an imbalance of under 0.2 electron followed the gradient poorly.", "At Y and Co, a coarser mesh of k-points may change the gradient by up to a quarter, or by 0.04 × 10²¹ V/m² where it is small."]}, "run_times": {"this_property": ["r²SCAN single point with electric field gradients, 2 runs (22 atoms, spin-polarised): 16 s (7×7×7 k-mesh) and 68 s (500 k-points) on 16 vCPUs.", "r²SCAN single point (22 atoms, 7×7×7 k-mesh, spin-polarised): 25 s on 16 vCPUs (AMD EPYC).", "Together these used 29 vCPU-minutes."]}}